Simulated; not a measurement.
{"formula": "CsCeCdSe3", "space_group": "Cmcm", "property": "relaxed structure and ground state", "method": {"name": "r²SCAN0", "program": "dft", "in_general": "The crystal is relaxed with density functional theory in a plane-wave PAW code, using r²SCAN0, a hybrid of r²SCAN with a quarter of exact exchange, with spin. DFT starts from a learned potential's guess (PET-MAD or PET-OMat) where that lies near the starting structure, and from the starting structure too where the guess goes far. A few collinear magnetic orders are tried wherever a moment survives, and the relaxation keeps the starting symmetry unless such an order lowers it. All this is at 0 K, for perfectly ordered crystals, without zero-point energy, spin–orbit coupling, a Hubbard U or long-range dispersion forces. Here r²SCAN relaxes each crystal first and searches its magnetic orders. r²SCAN0 then relaxes it again on a coarser k-mesh, and its energy is corrected to the usual mesh by the change that r²SCAN shows between the two. In HSE06, where we tested it, that leaves an error of about 2 meV per atom in an insulator, and up to 20 in a metal. Where both functionals give a crystal no moments and a gap of over 0.15 eV, and r²SCAN shows that the coarser mesh displaces its structure, that is corrected in the same way.", "caveats": ["Elemental Ce has several states of the f electrons in r²SCAN0, and we haven't checked that the lowest is found. So a formation energy is less sure than usual."]}, "notes": ["Ce's 4f electrons are in the valence. Functionals often place such levels poorly, and we haven't tested r²SCAN0 on them.", "Elemental Ce has several states of the f electrons in r²SCAN0, and we haven't checked that the lowest is found. So a formation energy is less sure than usual."], "structure": {"cell": {"a": 4.421, "b": 16.005, "c": 11.53}, "sites": [["Cs", "4c", 0, 0.2576, 0.25], ["Ce", "4a", 0, 0, 0], ["Cd", "4c", 0, 0.5389, 0.25], ["Se", "4c", 0, 0.9409, 0.25], ["Se", "8f", 0, 0.3794, 0.5551]], "relaxed_in": "r²SCAN0", "starting_structure": "a measured one from the Crystallography Open Database", "before_relaxation": {"space_group": "Cmcm", "cell": {"a": 4.388, "b": 15.758, "c": 11.424}, "sites": [["Cs", "4c", 0, 0.2578, 0.25], ["Ce", "4a", 0, 0, 0], ["Cd", "4c", 0, 0.5401, 0.25], ["Se", "4c", 0, 0.9396, 0.25], ["Se", "8f", 0, 0.3764, 0.5535]]}}, "values": {"volume_Å3_per_atom": 33.99, "density_g_per_cm3": 5.07, "formation_energy_eV_per_atom": -1.788, "band_gap_eV": 4.06, "least_direct_gap_eV": 4.06, "magnetic_order": "antiferromagnetic", "net_spin_moment_μB_per_formula_unit": 0.0, "largest_atomic_spin_moment_μB": 1.01}, "measured": ["Measured at 153 K: a = 4.388 Å, b = 15.758 Å and c = 11.424 Å (Mitchell et al., Inorganic Chemistry, 2003; COD 4313789). The relaxed volume is 3.3% larger. In the measured cell, the relaxed fractional coordinates put every atom within 0.06 Å of its measured place."], "notes_on_the_results": {"notes": ["Relaxed CsCeCdSe₃: space group Cmcm, 12 atoms in the primitive cell, 33.99 Å³ per atom, 5.07 g/cm³", "Neighbours: Cs has 8 Se (2 at 3.67, 4 at 3.84 and 2 at 4.02 Å). Ce has 6 Se (4 at 3.00 and 2 at 3.03 Å) [CeSe₆ octahedron, angles 85 to 95°]. Cd has 4 Se (2 at 2.60 and 2 at 2.71 Å) [CdSe₄ tetrahedron, angles 107 to 120°]. Se1 has 2 Cd at 2.71 Å (109° apart), 2 Ce at 3.03 Å and 2 Cs at 3.67 Å. Se2 has 1 Cd at 2.60 Å, 2 Ce at 3.00 Å and 3 Cs (2 at 3.84 and 1 at 4.02 Å). The shortest Ce–Cd distance is 3.69 Å.", "Formation energy: −1.788 eV per atom, from bcc Cs (space group Im-3m), distorted fcc Ce (space group I4/mmm, ferromagnetic in the lowest state that our search found in r²SCAN0), hcp Cd (space group P6_3/mmc) and trigonal Se (space group P3_121).", "Magnetism: antiferromagnetic, with no net moment. Spins are opposed in all of the Ce–Ce pairs at 4.42 Å and in all at 5.76 Å. The spins form alternating (112) layers, 3.4 Å apart. The pairs that Se bridges at over 140° are Ce–Se–Ce at 5.76 Å (144°), all opposed. The moments within atomic spheres, whose radii are about 0.4 of each atom's shortest bond and so grow with it, are Ce ±1.01 μB. r²SCAN searched the magnetic orders from ten collinear starts, and its best with opposed spins was then relaxed in r²SCAN0, as were parallel spins. In r²SCAN0 it lies 0.5 meV per Ce below them, which is too little to rank them. In r²SCAN itself, the best order with opposed spins lies 1.1 meV per Ce below parallel spins.", "r²SCAN had relaxed the crystal to 34.06 Å³ per atom.", "Band gap (r²SCAN0): 4.06 eV, direct. That is in the zone of the magnetic cell, which is twice as large as the crystal's primitive cell and folds its bands. On this structure r²SCAN's gap is 1.10 eV, and direct."]}, "run_times": {"this_calculation": ["r²SCAN single point, 7 runs: from 24 s (12 atoms, 16 k-points, spin-polarised) to 2.0 min (12 atoms, 48 k-points, spin-polarised, light settings) on 4 vCPUs, summing to 8.5 min.", "r²SCAN single point, 13 runs (spin-polarised): from 17 s (24 atoms, 24 k-points, light settings) to 2.2 min (24 atoms, 72 k-points) on 16 vCPUs, summing to 11 min.", "r²SCAN relaxation (12 atoms, 81 k-points, spin-polarised, 6 steps): 2.8 min on 16 vCPUs (AMD EPYC).", "r²SCAN0 single point, 2 runs (24 atoms, 8 k-points, spin-polarised): 10 to 15 min each on 32 vCPUs (AMD EPYC).", "r²SCAN0 single point, 2 runs (12 atoms, 16 k-points, spin-polarised): 3.5 to 5.0 min each on 16 vCPUs (AMD EPYC).", "PBEsol+U single point, 4 runs (spin-polarised): from 17 s to 3.0 min (both of those: 12 atoms, 10 k-points) on 4 vCPUs, summing to 4.9 min.", "PBEsol+U search for the lowest filling of the orbitals, 2 runs (spin-polarised, light settings): 50 s (12 atoms, 10 k-points) and 2.1 min (24 atoms, 4 k-points) on 4 vCPUs (Intel Xeon).", "r²SCAN0 relaxation (24 atoms, 8 k-points, spin-polarised, 4 steps): 62 min on 32 vCPUs (Intel Xeon).", "r²SCAN0 relaxation (12 atoms, 16 k-points, spin-polarised, 4 steps): 15 min on 16 vCPUs (AMD EPYC).", "r²SCAN single point with band energies, 2 runs (24 atoms, 60 k-points, spin-polarised): 97 s (bands at 30 k-points) and 3.2 min (bands at 63 k-points) on 16 vCPUs (AMD EPYC).", "r²SCAN0 single point with band energies (24 atoms, 8 k-points, bands at 2 k-points, spin-polarised): 8.5 min on 32 vCPUs (AMD EPYC).", "Together these used 63 vCPU-hours."]}}